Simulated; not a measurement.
{"material": "amorphous SiO₂/largely crystalline HfO₂ with an oxide layer of 50% Ba and 50% Pa", "family": "dipole layers between amorphous silica and largely crystalline hafnia", "design": {"dopant": "Ba", "codopant": "Pa", "share": 50}, "added_cations_1e14_per_cm2": {"Ba": 3.63, "Pa": 3.63}, "method": "Learned potentials made this structure. NEP89 quenched the two films, and PET-MAD relaxed them, and then, with every mass set to 25 u, melted the middle of the stack at 5000 K, held it at 3200 K for 4.5 ps, cooled it to 1400 K in 9 ps and then to 100 K, and relaxed it. r²SCAN at 500 eV (PAW, Γ point, dipole correction) then relaxed it for up to 12 steps, towards 0.12 eV/Å. Atoms tagged 0 stayed where the potentials put them, and those tagged 2 moved as one body. The undoped stacks' and crystalline oxides' values were calculated beforehand in the DFT code, with the same PAW files. A threshold shift is the vacuum step of a blank, which is the same stack with a layer of HfO₂, less this stack's.", "check_against_measurements": "This method missed its check: for six elements, differences between mean shifts were 0.32 V off, where 0.25 was allowed and predicting no change gives 0.44. That supports a large change's direction, and not its size. The other quantities are unchecked. No measured shift was compared for Ba. No measured shift was compared for Pa.", "limits": "There is no silicon channel, gate metal or fixed charge, and the layer was put at the interface by hand. The potentials have no explicit long-range electrostatics. PET-MAD's energies favour large dipoles more than r²SCAN's do, so it probably exaggerates differences between layers. The slab's free faces can set its gap. The melt's height is fixed by an assumed volume for each oxide, which the added thickness mostly repeats.", "note": "This is one small glass. Its step scatters from glass to glass by 0.6 to 1.2 V, depending on the layer, so only the mean of many is a prediction. A state's shares are as the DFT code divides it among the atoms, and another division would give other shares.", "zero_of_the_shifts": "The blank only adds HfO₂ to HfO₂, which should shift nothing, yet its vacuum step lies 0.26 ± 0.05 V from that of the stack with no layer, for an unknown cause. So the zero of these shifts is unsure by about that much, and those from the blank were mostly more negative than the measured ones.", "threshold_shift_of_all_cells_V": {"mean": -0.665, "standard_error": 0.073, "cells": 128, "mean_from_the_stack_with_no_layer": -0.401}, "r2SCAN": {"vacuum_step_hafnia_less_silica_eV": -0.758, "slab_gap_eV": 2.98, "highest_filled_state_shares": {"O": 0.96, "Si": 0.0, "Hf": 0.04, "Pa": 0.0, "Ba": 0.0}, "lowest_empty_state_shares": {"O": 0.11, "Si": 0.0, "Hf": 0.01, "Pa": 0.88, "Ba": 0.0}, "threshold_shift_V": -0.471, "largest_force_left_eV_per_angstrom": 0.529, "dopants": {"Ba": {"effective_coordination_number": 6.13, "oxygen_bond_angstrom": 2.719, "share_of_its_oxygens_on_Si": 0.32, "share_of_its_oxygens_on_Hf": 0.59}, "Pa": {"effective_coordination_number": 5.05, "oxygen_bond_angstrom": 2.149, "share_of_its_oxygens_on_Si": 0.26, "share_of_its_oxygens_on_Hf": 0.58}}, "Si_O_Si_bridges": 43, "oxygens_on_one_Si": 10, "O_O_bonds": 0}, "structure_from_the_learned_potentials": {"cell_angstrom": [10.5, 10.5, 30.0], "elements": "O Si O O Si Si O O O O O Si O Si O Si O O Si O O O O Si Si O Si O Si O Si O O O Si Si O O Si O O O Si O Si O Si Si Si O O O Si Si O O O Si O O O O O O O Si O O O O O O O O O Hf Hf O O O O O O O O Hf O O O O O O O Hf O O O O O O Hf Hf O O O O Hf O Hf Hf O O O Hf Hf O O O O Hf O O O Hf O Hf O O O Hf Hf Hf O Hf O Hf O Hf Hf Hf Hf O O Hf Pa O O O O Pa Ba O O O O O O O Ba Pa Ba Ba O O Pa O", "tags": "1000001100100110001011011011110010101011100100010011000011100010000010102122111222221221122212122111122111111221111212211121222222222211112211111111111111111111111111", "positions_angstrom": [[8.341, 9.506, 9.724], [5.124, 1.172, 6.318], [5.323, 3.706, 8.656], [8.865, 1.651, 6.021], [7.66, 2.62, 6.54], [10.136, 1.412, 6.992], [8.544, 2.991, 13.157], [3.795, 0.41, 10.39], [8.237, 4.099, 6.288], [4.528, 6.225, 8.662], [8.6, 7.396, 14.038], [8.641, 9.618, 8.148], [7.549, 8.554, 5.297], [1.537, 8.88, 12.071], [3.083, 3.238, 12.349], [0.167, 6.698, 8.682], [8.772, 8.165, 7.446], [3.753, 8.69, 9.124], [2.837, 9.948, 9.52], [9.89, 0.076, 7.87], [9.748, 4.249, 10.157], [10.471, 8.447, 12.381], [0.75, 8.021, 7.886], [9.202, 7.481, 12.561], [9.973, 0.706, 15.059], [2.434, 0.303, 8.182], [7.177, 8.839, 10.62], [7.902, 7.934, 11.716], [2.319, 3.744, 11.053], [3.368, 4.424, 10.058], [5.025, 7.752, 8.707], [9.002, 6.321, 5.478], [6.047, 1.776, 10.386], [10.246, 2.674, 8.02], [9.722, 2.042, 12.535], [6.013, 2.256, 8.853], [9.501, 0.654, 13.44], [3.163, 4.462, 7.259], [10.347, 2.783, 9.726], [1.354, 5.004, 11.546], [6.184, 9.884, 11.387], [3.552, 1.296, 5.938], [1.809, 5.321, 6.957], [4.731, 1.015, 12.695], [9.44, 5.14, 6.506], [1.423, 5.681, 8.51], [2.34, 0.419, 6.572], [10.374, 5.413, 11.069], [8.935, 7.883, 5.838], [7.305, 10.165, 7.424], [1.663, 9.337, 10.468], [0.665, 2.641, 12.918], [4.047, 4.688, 8.651], [1.264, 8.144, 6.337], [5.156, 1.198, 7.956], [0.493, 4.634, 6.236], [6.223, 7.864, 9.772], [5.148, 0.689, 11.205], [9.625, 1.813, 10.864], [9.471, 5.82, 7.984], [0.996, 1.225, 6.167], [10.416, 8.448, 5.434], [9.553, 5.88, 12.374], [2.024, 6.709, 6.09], [6.22, 2.295, 5.828], [6.49, 9.203, 6.376], [7.465, 2.416, 8.144], [5.609, 8.139, 7.231], [10.344, 6.831, 10.23], [2.268, 9.375, 6.05], [1.43, 2.756, 10.095], [5.518, 10.246, 5.641], [4.339, 5.228, 24.653], [0.278, 1.869, 20.984], [6.823, 10.477, 22.886], [8.298, 3.477, 24.272], [1.453, 8.67, 19.337], [10.354, 7.427, 18.84], [4.391, 8.177, 16.326], [1.573, 3.474, 22.887], [4.341, 8.726, 24.65], [6.82, 3.478, 22.89], [9.546, 3.486, 22.685], [4.341, 1.727, 24.65], [5.476, 8.653, 21.032], [5.708, 5.228, 23.18], [4.298, 10.479, 22.693], [3.245, 2.93, 15.226], [0.316, 8.656, 21.083], [1.573, 6.974, 22.889], [1.899, 1.722, 24.7], [9.593, 1.729, 24.639], [3.003, 3.561, 18.967], [0.46, 5.224, 23.172], [0.51, 0.071, 19.156], [7.153, 8.728, 24.701], [1.898, 5.222, 24.702], [3.078, 1.526, 20.521], [2.448, 6.8, 19.389], [5.578, 1.701, 21.03], [8.642, 8.323, 15.705], [0.463, 8.723, 23.17], [4.295, 6.979, 22.694], [8.678, 6.623, 16.792], [5.548, 3.26, 18.76], [6.539, 3.649, 15.08], [4.036, 3.146, 17.141], [8.774, 5.378, 19.565], [9.465, 7.071, 20.634], [0.463, 1.723, 23.169], [7.154, 1.726, 24.7], [4.97, 5.212, 21.01], [10.316, 4.376, 15.68], [9.342, 0.09, 20.347], [4.407, 3.323, 20.456], [1.899, 8.725, 24.7], [6.997, 9.254, 15.79], [6.822, 6.977, 22.89], [1.576, 10.474, 22.884], [1.643, 1.907, 19.2], [8.191, 3.596, 17.454], [2.837, 1.371, 17.609], [9.592, 5.229, 24.646], [9.641, 3.619, 20.537], [9.593, 8.725, 24.641], [8.299, 6.975, 24.274], [4.293, 3.482, 22.695], [9.546, 6.978, 22.685], [7.151, 5.227, 24.703], [3.044, 3.473, 24.279], [8.3, 10.475, 24.27], [5.71, 1.726, 23.179], [9.549, 10.478, 22.685], [3.046, 10.473, 24.276], [3.914, 5.095, 16.657], [3.401, 6.833, 17.447], [5.145, 10.312, 18.685], [4.106, 7.087, 20.573], [3.045, 6.973, 24.279], [5.711, 8.727, 23.178], [4.467, 10.449, 20.585], [2.459, 9.005, 17.668], [0.2, 5.3, 21.133], [3.94, 10.184, 16.986], [10.243, 5.476, 17.737], [8.24, 0.114, 18.56], [1.393, 6.263, 16.806], [9.998, 9.693, 15.624], [0.939, 1.301, 15.266], [7.164, 1.88, 18.197], [1.967, 5.092, 14.242], [4.909, 6.892, 18.796], [8.326, 2.055, 20.153], [2.529, 7.748, 12.632], [1.865, 10.288, 12.836], [8.371, 8.754, 20.488], [3.853, 0.096, 15.045], [0.28, 3.467, 18.855], [6.589, 1.019, 14.379], [8.401, 3.885, 15.225], [4.638, 8.516, 13.792], [6.854, 8.292, 18.455], [8.79, 1.616, 15.766], [3.016, 9.023, 20.542], [2.566, 1.515, 13.829], [5.5, 1.624, 16.76]]}, "structure_after_r2SCAN": {"cell_angstrom": [10.5, 10.5, 30.0], "elements": "O Si O O Si Si O O O O O Si O Si O Si O O Si O O O O Si Si O Si O Si O Si O O O Si Si O O Si O O O Si O Si O Si Si Si O O O Si Si O O O Si O O O O O O O Si O O O O O O O O O Hf Hf O O O O O O O O Hf O O O O O O O Hf O O O O O O Hf Hf O O O O Hf O Hf Hf O O O Hf Hf O O O O Hf O O O Hf O Hf O O O Hf Hf Hf O Hf O Hf O Hf Hf Hf Hf O O Hf Pa O O O O Pa Ba O O O O O O O Ba Pa Ba Ba O O Pa O", "tags": "1000001100100110001011011011110010101011100100010011000011100010000010102122111222221221122212122111122111111221111212211121222222222211112211111111111111111111111111", "positions_angstrom": [[8.338, 9.513, 9.724], [5.124, 1.172, 6.318], [5.323, 3.706, 8.656], [8.865, 1.651, 6.021], [7.66, 2.62, 6.54], [10.136, 1.412, 6.992], [8.538, 3.39, 12.89], [3.841, 0.468, 10.339], [8.237, 4.099, 6.288], [4.528, 6.225, 8.662], [8.732, 7.509, 14.094], [8.641, 9.618, 8.148], [7.549, 8.554, 5.297], [1.544, 9.117, 12.175], [3.105, 3.302, 12.31], [0.167, 6.698, 8.682], [8.772, 8.165, 7.446], [3.753, 8.69, 9.124], [2.864, 9.977, 9.53], [9.89, 0.076, 7.87], [9.758, 4.307, 10.171], [10.461, 8.627, 12.414], [0.75, 8.021, 7.886], [9.235, 7.61, 12.57], [9.728, 1.413, 15.197], [2.434, 0.303, 8.182], [7.167, 8.846, 10.615], [7.906, 7.996, 11.752], [2.288, 3.819, 11.042], [3.363, 4.448, 10.051], [5.025, 7.752, 8.707], [9.002, 6.321, 5.478], [6.08, 1.806, 10.395], [10.246, 2.674, 8.02], [9.631, 2.269, 12.461], [6.013, 2.256, 8.853], [9.305, 1.067, 13.579], [3.163, 4.462, 7.259], [10.332, 2.83, 9.713], [1.37, 5.11, 11.535], [6.162, 9.895, 11.336], [3.552, 1.296, 5.938], [1.809, 5.321, 6.957], [4.739, 1.047, 12.684], [9.44, 5.14, 6.506], [1.423, 5.681, 8.51], [2.34, 0.419, 6.572], [10.378, 5.48, 11.076], [8.935, 7.883, 5.838], [7.305, 10.165, 7.424], [1.706, 9.468, 10.552], [0.62, 2.8, 12.77], [4.047, 4.688, 8.651], [1.264, 8.144, 6.337], [5.156, 1.198, 7.956], [0.493, 4.634, 6.236], [6.241, 7.856, 9.757], [5.166, 0.713, 11.198], [9.572, 1.866, 10.826], [9.471, 5.82, 7.984], [0.996, 1.225, 6.167], [10.416, 8.448, 5.434], [9.576, 5.996, 12.39], [2.024, 6.709, 6.09], [6.22, 2.295, 5.828], [6.49, 9.203, 6.376], [7.465, 2.416, 8.144], [5.609, 8.139, 7.231], [10.331, 6.886, 10.224], [2.268, 9.375, 6.05], [1.412, 2.818, 10.088], [5.518, 10.246, 5.641], [4.122, 6.098, 24.638], [0.082, 2.722, 20.946], [6.607, 11.347, 22.87], [8.082, 4.348, 24.257], [1.233, 9.412, 19.395], [10.235, 8.066, 18.884], [4.18, 8.883, 16.45], [1.357, 4.344, 22.871], [4.124, 9.596, 24.634], [6.604, 4.348, 22.874], [9.329, 4.356, 22.67], [4.125, 2.597, 24.635], [5.314, 9.548, 21.008], [5.492, 6.098, 23.164], [4.082, 11.349, 22.677], [3.138, 3.498, 15.19], [0.054, 9.508, 21.062], [1.357, 7.844, 22.873], [1.682, 2.592, 24.685], [9.377, 2.599, 24.623], [2.874, 4.372, 18.929], [0.243, 6.095, 23.156], [0.329, 0.884, 19.138], [6.936, 9.598, 24.686], [1.681, 6.092, 24.686], [2.898, 2.386, 20.506], [2.339, 7.605, 19.464], [5.385, 2.542, 21.033], [8.533, 8.981, 15.414], [0.246, 9.593, 23.154], [4.078, 7.85, 22.679], [8.492, 7.655, 16.817], [5.447, 4.049, 18.751], [6.596, 4.703, 14.452], [3.91, 3.85, 17.106], [8.539, 6.153, 19.587], [9.208, 7.884, 20.598], [0.247, 2.594, 23.153], [6.937, 2.596, 24.684], [4.841, 6.058, 21.009], [10.237, 5.288, 15.379], [9.13, 0.941, 20.24], [4.281, 4.168, 20.422], [1.682, 9.595, 24.685], [6.837, 9.773, 15.276], [6.606, 7.847, 22.875], [1.359, 11.345, 22.868], [1.47, 2.756, 19.2], [8.183, 4.837, 17.037], [2.632, 2.149, 17.602], [9.375, 6.1, 24.63], [9.508, 4.502, 20.562], [9.377, 9.596, 24.626], [8.083, 7.846, 24.258], [4.077, 4.353, 22.68], [9.329, 7.848, 22.669], [6.935, 6.097, 24.688], [2.827, 4.343, 24.264], [8.083, 11.346, 24.255], [5.494, 2.597, 23.163], [9.332, 11.348, 22.669], [2.829, 11.343, 24.261], [3.774, 5.793, 16.599], [3.218, 7.49, 17.533], [4.754, 11.083, 18.579], [4.015, 7.947, 20.564], [2.829, 7.843, 24.264], [5.495, 9.598, 23.163], [4.29, 11.312, 20.552], [2.042, 9.6, 17.584], [0.015, 6.186, 21.124], [3.486, 10.797, 17.049], [9.927, 6.217, 17.634], [7.973, 1.117, 18.503], [1.244, 6.849, 16.912], [9.634, 10.491, 15.958], [0.768, 1.88, 15.272], [7.272, 3.05, 17.962], [2.107, 5.769, 14.312], [4.798, 7.659, 18.787], [8.151, 3.072, 19.987], [2.509, 7.983, 12.765], [1.808, 10.517, 12.977], [8.183, 9.611, 20.289], [3.749, 0.758, 15.137], [0.089, 4.326, 18.802], [6.39, 1.961, 14.265], [8.444, 4.854, 14.671], [4.641, 9.048, 13.934], [6.622, 9.257, 18.216], [8.63, 2.528, 15.724], [2.834, 9.891, 20.489], [2.399, 1.92, 13.868], [5.632, 2.733, 16.629]]}, "run_times": ["melt and quench of 2 cells with the learned potential PET-MAD, 64 runs (166 atoms): 2,533 to 7,048 s each on 4 vCPUs (AMD EPYC, Intel Xeon).", "r²SCAN relaxation, 128 runs (166 atoms): 292 to 1,799 s each on 16 vCPUs (AMD EPYC, Intel Xeon).", "HSE06 single point, 4 runs (166 atoms): 450 to 884 s each on 16 vCPUs (AMD EPYC, Intel Xeon)."]}